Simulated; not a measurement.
{"property": "capture of carriers at a defect's level", "host": "rutile SnO₂", "formula": "SnO2", "space_group": "P4_2/mnm", "defect": "Os on a site of Sn", "symbol": "Os_Sn", "level": "(+3/+2)", "series": ["Capture at the levels of Os_Sn in rutile SnO₂", "Capture at the (+3/+2) level of Os_Sn in rutile SnO₂, alone and with a neighbouring defect", "Capture at the (+3/+2) level of defects on a site of Sn in rutile SnO₂", "Capture at the (+3/+2) level of Os on a cation's site, in several hosts"], "method": "Every value is calculated by DFT, and not measured, in our plane-wave PAW DFT code. Each is under its method's name: the screened hybrid HSE06; DD-r²SCAN, which is r²SCAN with a share of 1/ε∞ = 0.243 of unscreened exact exchange; the middle-range hybrid HISS; or plain r²SCAN, whose gap is too narrow. The cell has 120 sites, on r²SCAN's lattice, with one mean-value k-point and smooth cutoffs centred on 510 eV (HSE06 and HISS) and 540 eV (DD-r²SCAN and r²SCAN). Each charge's start came from a search of many sites, shapes and spins in r²SCAN and HSE06. HSE06 relaxed those starts. To find two states that a downhill path joins, one charge's structure is then given the other charge and relaxed. Each method relaxed both states at those spins, and followed each along the line through the minima, with closed shells kept unpolarised. Lower electronic states were searched for at both minima's structures, and not at the other points. The points take a looser SCF tolerance than the default, which moved a test's energy by under 0.2 meV. Where the carrier leaves its orbital on the defect, the difference of the two curves is extended as a straight line. Levels have Kumagai and Oba's correction (Phys. Rev. B 89, 195205), and count from that method's own band edges. The ions beyond the cell are added, as a second vibration that a point charge displaces, to the relaxation energies, Huang–Rhys factors, light, barriers and cross-sections. Cross-sections follow Alkauskas, Yan and Van de Walle (Phys. Rev. B 90, 075202), on each method's anharmonic curves. All take HSE06's electron–phonon coupling with the bands within 26 meV of the edge, uncorrected for the cell's charge, and a point charge's Sommerfeld factor at HSE06's harmonic mean mass. That analysis is by our own code. There is no spin–orbit coupling, dispersion term, vibrational entropy or narrowing of the gap by vibrations.", "lab_check": {"result": "This kind missed most of the marks that were set before it was compared with measurements. Only its levels passed. The figures are HSE06's, mostly for Si, Ge and GaN, and no gate oxide or silicon nitride was checked.", "levels": "Passed in HSE06 and DD-r²SCAN, and missed in the other two. 55 of 57 were found, and missed by 0.13 eV on average (10% of the gap), and by up to 0.67. DD-r²SCAN's missed by 0.13, HISS's by 0.18 and r²SCAN's by 0.28. Differences within a host missed by 0.14 eV, which is 90% of their mean size, though those over 0.2 eV had the right sign in 93% of pairs. The only three in oxides (Ga₂O₃ and ZnO) were all about 0.4 eV too shallow (34 to 71% of their depth). HSE06's gaps of GaN and AlN are 8% too narrow, and the other hybrids' 5 to 16% too wide. Oxides' gaps may be further off.", "relaxation_energies": "Missed. 20 were too large by 0.17 eV on average (53% of the measured mean), as an offset and not a factor, and the other hybrids' were larger still. In GaN about 0.07 eV of that comes from how the measured ones are defined. Changes within a host were good to 28%, and those over 0.1 eV had the right sign in 96% of pairs. Ten phonon energies were 37% too low, largely as they leave out the ions beyond the cell.", "light": "Missed. All 16 energies were too low, by 0.45 eV on average (17%; DD-r²SCAN's missed by 12% and HISS's by 11%) and by up to 1.3 in ZnO, though changes over 0.2 eV within a host all had the right sign. Ten widths in GaN were within 11% on average, but their order was unreliable.", "cross_sections": "Missed badly. 30 of 44 got a value. The 16 that release under three times their relaxation energy were off by a median factor of 10, and by up to 10⁵. The other 14 were off by a median factor of about 6,000, and by up to 10¹⁰ or more, nearly all too low, as were all 7 at attractive centres.", "barriers": "Missed. The cross-sections' own had a value for only 11, which missed by 0.02 eV on average, or as much as their size. Of the 16 classical barriers on the curves, 8 were under 0.1 eV, and the rest were 0.12 to 2.3 eV. So a high barrier or a small cross-section here doesn't show that the real capture is slow."}, "known_error": "A random sample, of 69 levels of 25 defects, was repeated in HSE06 in a cell about twice as large, at one k-point. In gaps over 2 eV the levels moved by 0.3% of the gap on average, the relaxation energies by 1.5% of their mean and the barriers by 5% of theirs. In narrower gaps those were 1.3%, 7% and 27%, the last mostly in a few cases. Cross-sections typically moved under twofold, but at worst by over 10⁵ (in Ge). By the later, fuller set of those repeats, about one in nine distances between the minima, and one in seven Huang–Rhys factors, moved by 10% or more. Searching 26 crossings in all coordinates changed their barriers by about 20% of their mean, and lowered 5 by over 0.1 eV. In a small cell, VASP's HSE06 repeated 172 sums of the two relaxation energies to 0.3% of their mean in the wider gaps, and to 0.5% in the narrower. In one more it ended in another electronic state, and was 55% higher. A barrier that rests on an extended curve is rough. Searching 47 defects again, with three times the random moves, found a state that was over 0.1 eV lower at 5 of their 154 stable charges (3%), all in oxides.", "definitions": "Q is the mass-weighted distance along the straight line from the higher charge's minimum (x = 0) to the lower's (x = 1). A charge's relaxation energy is its energy at the other's structure above its own minimum. Its phonon energy is from the cell's curvature along Q about that minimum, and its Huang–Rhys factor counts the phonons in its relaxation. A barrier on the curves is the least classical energy at which the two states meet, with the carrier at its band's edge. Tunnelling or a crossing off the line can make a real activation energy far lower, and a repulsive centre's field adds to it. Marcus's is (released − λ)²/4λ, for the mean relaxation energy λ, where the two are within twofold. A capture is inverted if it releases more than the final charge's relaxation energy. Light's energies are vertical ones, between the level and that band's edge. They're given where they lie in the gap and both charges keep the carrier on the defect, and don't show that it glows. A width is at half height, for a Gaussian. It takes one vibration along the line for all those in the cell, and so is narrower than they would give wherever soft and stiff ones both take part. A cross-section is for direct capture by many phonons alone, into one final structure, and is the coefficient over √(3kT/m), with the density-of-states mass. It leaves out capture through excited or hydrogen-like states, other vibrations, Auger capture and light, so a real one can be far larger. The carrier is taken to be in its band, though many oxides trap holes by themselves. A host's atom between the sites, with an empty site beside it, has sometimes just swung aside by about 1 Å, with its bonds whole. A small v is a vacancy.", "notes_with_values_in_HSE06_unless_they_name_another_method": ["Some of these results are doubtful; see the notes after them."], "band_gap_eV": {"HSE06": 2.86, "DD-r²SCAN": 3.99, "HISS": 4.05, "r²SCAN": 1.78}, "level_above_valence_band_eV": {"HSE06": 0.11, "DD-r²SCAN": 0.57, "HISS": 0.39, "r²SCAN": -0.4}, "distance_between_the_minima_u½Å": {"HSE06": 2.06, "DD-r²SCAN": 2.1, "HISS": 2.2, "r²SCAN": 1.8}, "longest_move_of_an_atom_Å": {"HSE06": 0.08, "DD-r²SCAN": 0.08, "HISS": 0.09, "r²SCAN": 0.07}, "part_of_each_relaxation_energy_from_ions_beyond_the_cell_eV": 0.28, "states": [{"charge": 3, "net_spin_μB": 1, "structure_in_HSE06": "One Os lies on a 6-fold site of Sn, with 6 O at 1.85 to 1.89 Å.", "relaxation_energy_eV": {"HSE06": 0.72, "DD-r²SCAN": 0.77, "HISS": 0.82, "r²SCAN": 0.58}, "phonon_energy_meV": {"HSE06": 30, "DD-r²SCAN": 30, "HISS": 31, "r²SCAN": 29}, "Huang_Rhys_factor": {"HSE06": 19.0, "DD-r²SCAN": 20.0, "HISS": 21.0, "r²SCAN": 14.0}}, {"charge": 2, "net_spin_μB": 0, "structure_in_HSE06": "One Os lies on a 6-fold site of Sn, with 6 O at 1.83 to 1.96 Å.", "relaxation_energy_eV": {"HSE06": 0.76, "DD-r²SCAN": 0.81, "HISS": 0.87, "r²SCAN": 0.65}, "phonon_energy_meV": {"HSE06": 31, "DD-r²SCAN": 32, "HISS": 32, "r²SCAN": 31}, "Huang_Rhys_factor": {"HSE06": 19.0, "DD-r²SCAN": 20.0, "HISS": 22.0, "r²SCAN": 15.0}}], "electron_capture": {"reaction": "Os_Sn(+3) + e⁻ → Os_Sn(+2)", "centre": "attractive", "energy_released_eV": {"HSE06": 2.75, "DD-r²SCAN": 3.42, "HISS": 3.66, "r²SCAN": 2.18}, "Marcus's_barrier_eV": {"HSE06": 1.36, "DD-r²SCAN": 2.2, "HISS": 2.35, "r²SCAN": 1.0}, "emitted_light_eV": {"HSE06": 1.99, "DD-r²SCAN": 2.62, "HISS": 2.8, "r²SCAN": 1.53}, "its_width_at_0_K_eV": {"HSE06": 0.45, "DD-r²SCAN": 0.46, "HISS": 0.48, "r²SCAN": 0.43}, "doubts_on_the_cross_section": "In HSE06 the capture releases over three times its relaxation energy, where one vibration gives far too little, and other routes usually take over. An attractive centre often captures much faster through its hydrogen-like states.", "direct_multiphonon_cross_section_at_300_K_cm²": {"HSE06": "under 1e-24", "DD-r²SCAN": "under 1e-24", "HISS": "under 1e-24", "r²SCAN": 3.1e-22}, "in_HSE06": {"coupling_eV_per_u½Å": 0.008, "coupling_taken_at": "Os_Sn(+2)", "Sommerfeld_factor_at_300_K": 21.0}}, "hole_capture": {"reaction": "Os_Sn(+2) + h⁺ → Os_Sn(+3)", "centre": "repulsive", "energy_released_eV": {"HSE06": 0.11, "DD-r²SCAN": 0.57, "HISS": 0.39, "r²SCAN": -0.4}, "barrier_on_the_curves_eV": {"DD-r²SCAN": 0.01, "HISS": 0.06}, "Marcus's_barrier_eV": {"HSE06": 0.13, "DD-r²SCAN": 0.02, "HISS": 0.06, "r²SCAN": 0.42}, "absorbed_light_that_frees_the_carrier_eV": {"HSE06": 0.87, "DD-r²SCAN": 1.37, "HISS": 1.25, "r²SCAN": 0.24}, "doubts_on_the_cross_section": "A point charge overstates the repulsion of so heavy or weakly screened a carrier.", "direct_multiphonon_cross_section_at_300_K_cm²": {"HSE06": "under 1e-24", "DD-r²SCAN": 3.4e-23, "HISS": 6.2e-24}, "in_HSE06": {"coupling_eV_per_u½Å": 0.0017, "coupling_taken_at": "Os_Sn(+3)", "Sommerfeld_factor_at_300_K": 1.8e-06}}, "agreement_between_methods": {"the_level_lies": {"in the gap's lower half": "HSE06, DD-r²SCAN and HISS", "outside the gap": "r²SCAN"}, "the_lower_barrier_on_the_curves_is": {"the hole's": "HSE06, DD-r²SCAN, HISS and r²SCAN"}, "the_electron's_capture_is": {"inverted": "HSE06, DD-r²SCAN, HISS and r²SCAN"}, "the_hole's_capture_is": {"not inverted": "HSE06, DD-r²SCAN, HISS and r²SCAN"}, "range_of_λ_among_the_hybrids_as_percent_of_its_mean": 13}, "atoms_in_HSE06": {"orbital_that_takes_the_carrier": "By Löwdin's projections at x = 0.5 and one k-point, which can make like atoms differ, it has 60% on Os1 (mostly d), and 2% on the half of the atoms that is furthest from the defect.", "bonds_and_near_distances_that_change_most_Å_from_+3_to_+2": ["Sn6–O3 2.228 → 2.149", "Sn4–O4 2.228 → 2.149", "Sn5–O6 2.228 → 2.149", "Sn3–O5 2.228 → 2.149", "O3–Sn2 2.181 → 2.107", "Sn1–O5 2.181 → 2.107"], "columns": "atom | place at x = 0, in Å from the defect's middle | move to x = 1, in Å | moments at x = 0 and 1, in μB | Bader charges likewise", "nearest_atoms": ["Os1 | 0.00 0.00 0.00 | 0.00 0.00 0.00 | 0.67 0.00 | 2.91 2.67", "O1 | -1.30 -1.31 0.00 | 0.01 0.02 0.00 | -0.02 0.00 | -1.06 -1.07", "O2 | 1.30 1.31 0.00 | -0.01 -0.02 0.00 | -0.02 0.00 | -1.06 -1.07", "O3 | -0.87 0.87 -1.44 | 0.00 0.01 -0.08 | 0.05 0.00 | -1.08 -1.15", "O4 | 0.87 -0.87 1.44 | 0.00 -0.01 0.08 | 0.05 0.00 | -1.08 -1.15", "O5 | -0.87 0.87 1.44 | 0.00 0.01 0.08 | 0.05 0.00 | -1.08 -1.15", "O6 | 0.87 -0.87 -1.44 | 0.00 -0.01 -0.08 | 0.05 0.00 | -1.08 -1.15", "Sn1 | 0.00 0.00 3.24 | 0.00 0.00 -0.02 | 0.03 0.00 | 2.62 2.62", "Sn2 | 0.00 0.00 -3.24 | 0.00 0.00 0.02 | 0.03 0.00 | 2.62 2.62", "Sn3 | -2.45 2.44 1.59 | 0.05 -0.05 0.00 | 0.00 0.00 | 2.63 2.63", "Sn4 | 2.45 -2.44 1.59 | -0.05 0.05 0.00 | 0.00 0.00 | 2.63 2.63", "Sn5 | 2.45 -2.44 -1.59 | -0.05 0.05 0.00 | 0.00 0.00 | 2.63 2.63", "Sn6 | -2.45 2.44 -1.59 | 0.05 -0.05 0.00 | 0.00 0.00 | 2.63 2.63"]}, "curves_in_HSE06": {"columns": "x | Q in u½Å | the cell's energy in eV above its own minimum, of Os_Sn(+3) | of Os_Sn(+2). Brackets mark a point that the curve leaves out, as one charge's electrons are changing their state there or before it, and a dash one that wasn't obtained.", "points": ["-2.35 | -4.84 | 2.615 | 5.237", "-1.75 | -3.59 | 1.409 | 3.524", "-1.15 | -2.37 | 0.605 | 2.173", "-0.56 | -1.15 | 0.141 | 1.148", "0.00 | 0.00 | 0.000 | 0.476", "0.25 | 0.51 | 0.028 | 0.269", "0.50 | 1.03 | 0.111 | 0.120", "0.75 | 1.54 | 0.250 | 0.030", "1.00 | 2.06 | 0.444 | 0.000", "1.54 | 3.17 | 1.048 | 0.144", "2.10 | 4.31 | (1.400) | 0.608", "2.65 | 5.46 | – | 1.410", "3.22 | 6.63 | – | 2.612"]}, "host_crystal": {"primitive_cell_Å": ["0.0000 0.0000 3.2007", "4.7596 0.0000 0.0000", "0.0000 4.7596 0.0000"], "supercell_matrix": [[-2, 2, -1], [2, -1, -2], [-2, -2, 1]], "nearest_image_Å": 12.4, "means_over_directions_in_r²SCAN": {"optical_permittivity": 4.12, "static_permittivity": 11.2, "mean_longitudinal_optical_phonon_meV": 79}, "masses_of_one_band_and_valley_in_HSE06": {"electron": {"density_of_states": 0.23, "harmonic_mean": 0.23}, "hole": {"density_of_states": 1.4, "harmonic_mean": 1.4}}}, "notes_on_the_results": {"notes_with_values_in_HSE06_unless_they_name_another_method": ["At the other charge's structure Os_Sn(+2) has a lower electronic state than the one whose values are given: by 0.06 eV in DD-r²SCAN (net spin 0 μB).", "In r²SCAN the level lies outside the gap, so one of the two charges would give up its carrier to a band.", "In r²SCAN the curves leave out one or more points at or between the minima, from where the energy or slope breaks from their trend, so barriers beyond that are less sure."]}, "run_times": ["HSE06 relaxation and search for lower electronic states in our DFT code, 3 runs (120 atoms): 21 to 28 s each on one H100.", "HSE06 in our DFT code: both charges' relaxations, the points of both curves, and the searches for lower electronic states (120 atoms): 169 s on one H100.", "HSE06 relaxation of the perfect supercell, and band edges in the primitive cell, in our DFT code (120 atoms): 16 s on one H200.", "HSE06 electron–phonon couplings with the band edges in our DFT code (120 atoms): 104 s on one H100.", "DD-r²SCAN in our DFT code: both charges' relaxations, the points of both curves, and the searches for lower electronic states (120 atoms): 268 s on one H100.", "DD-r²SCAN relaxation of the perfect supercell, and band edges in the primitive cell, in our DFT code (120 atoms): 12 s on one H200.", "HISS in our DFT code: both charges' relaxations, the points of both curves, and the searches for lower electronic states (120 atoms): 236 s on one H100.", "HISS relaxation of the perfect supercell, and band edges in the primitive cell, in our DFT code (120 atoms): 22 s on one H200.", "r²SCAN in our DFT code: both charges' relaxations, the points of both curves, and the searches for lower electronic states (120 atoms): 961 s on 32 vCPUs (AMD EPYC 9755).", "r²SCAN relaxation of the perfect supercell, and band edges in the primitive cell, in our DFT code (120 atoms): 14 s on 32 vCPUs (Intel Xeon)."]}